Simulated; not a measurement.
{"formula": "YRhAs", "space_group": "Pnma", "property": "orbital make-up of the electronic states", "method": {"name": "r²SCAN, with Löwdin's projections of the states", "program": "our DFT code", "known_error": "In our tests on 61 crystals, our DFT code and VASP agreed within 0.05 eV on a centre and 1 point on a share nine times in ten, but another choice of orbitals often changes a share by 10 to 60% of itself, and typically moves a centre by 0.1 eV, or by 0.3 for an early metal's d and 0.7 for a metal's p."}, "notes": ["Our DFT code projects the states on free atoms' orbitals, made orthogonal by Löwdin's method, and our own script averages over energy, so counts and shares are approximate.", "A shell's centre is the mean energy of the middle 80% of its filled states, over all its element's atoms, and its marks are the means around their 10% and 90% points. Its count includes its share of the bonds, so a formally empty shell has one too.", "Energies are from the Fermi level, and states are counted down to −12 eV, or −17 for Y 4d, As 4s and As 4p. A shell may have gaps between its marks, so its centre is a mean and needn't be a level. Weight in a distant band can pull a mark far out, and the centre too.", "Densities of states are of both spins, and are converged to about 5%, except beside narrow peaks and in dips. Those at the Fermi level are averaged over about 0.1 eV, so beside a steep edge they take in its tail.", "The rest of the states lies in shells that aren't named, such as most elements' outer s, or in no orbital, as between the atoms. Most metals' empty p shells aren't projected on, so their neighbours' counts and shares take in part of that weight.", "The d shell of Y is wide enough to take in part of the neighbours' states, so its weight in the filled states and at the Fermi level can be too high."], "caution": "The crystal's structure or ground state is in some doubt; see the notes after the results.", "structure": {"cell": {"a": 6.87, "b": 4.154, "c": 7.736}, "sites": [["Y", "4c", 0.0208, 0.25, 0.1893], ["Rh", "4c", 0.1514, 0.25, 0.5622], ["As", "4c", 0.2741, 0.25, 0.8863]], "relaxed_in": "r²SCAN", "starting_structure": "a calculated one from the Open Quantum Materials Database"}, "values": {"filled_shells": {"Y 4d": {"electrons_per_atom": 2.2, "centre_eV": -2.74, "lower_mark_eV": null, "upper_mark_eV": -0.5}, "Rh 4d": {"electrons_per_atom": 8.4, "centre_eV": -2.56, "lower_mark_eV": -4.7, "upper_mark_eV": -1.0}, "As 4s": {"electrons_per_atom": 1.5, "centre_eV": -11.83, "lower_mark_eV": -12.2, "upper_mark_eV": -9.1}, "As 4p": {"electrons_per_atom": 3.7, "centre_eV": -4.04, "lower_mark_eV": -5.6, "upper_mark_eV": -1.0}}, "states_at_the_fermi_level_per_eV_per_atom": 0.67, "mean_states_per_eV_per_atom_in_ranges_from_the_fermi_level": {"−1.5 to 0 eV": 0.68, "−0.3 to 0 eV": 0.6, "0 to 0.3 eV": 0.67, "0 to 1.5 eV": 0.38}, "shares_at_the_fermi_level_percent": {"Rh 4d": 50, "Y 4d": 25, "As 4p": 21, "As 4s": 1, "the rest": 4}, "states_at_the_fermi_level_per_eV_per_atom_of_its_element": {"Y 4d": 0.5, "Rh 4d": 0.99, "As 4s": 0.012, "As 4p": 0.42}}, "ground_state": {"method": "r²SCAN", "program": "our DFT code", "energy_above_hull_meV_per_atom": 41, "magnetic_order": "none"}, "notes_on_the_results": {"notes": ["Part of Y 4d lies far down, among the s bands, which pull its lower mark down to −8.3 eV, so that isn't given as a value.", "Within 1.5 eV of the Fermi level the density of states, per eV and atom and averaged over about 0.1 eV, is highest (1.39) at the lower end of that range. Within 1.5 eV of the Fermi level it is lowest (0.041) at +0.85 eV.", "The remaining notes are on the crystal's structure and ground state.", "Learned potentials relaxed some other structures of this formula and put them higher, and DFT didn't calculate them, so one may still be lower."]}, "run_times": {"this_property": ["Our DFT code, r²SCAN single point with density of states (12 atoms, 225 k-points, 1,440-point k-mesh for the density of states): 27 s on 16 vCPUs (AMD EPYC)."]}}